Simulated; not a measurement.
{"formula": "CsKPo2", "space_group": "P-6m2", "property": "effective masses", "method": {"name": "r²SCAN+rVV10 without spin–orbit coupling or phonons, as the bare bands' conductivity masses, averaged over each edge's carriers at 300 K", "program": "The DFT code and BoltzTraP2 26.3.1", "known_error": "In our tests on two lead chalcogenides, of whose gaps spin–orbit coupling takes much, masses without it were about four times the measured ones or more."}, "notes": ["A carrier's mass is the harmonic mean over directions.", "The distance to the next band is the least at one k-point, among the states within 0.1 eV of the edge.", "Spin–orbit coupling splits a degenerate valence top, and can make the holes' density-of-states mass lighter.", "The remaining notes are on the crystal's structure and ground state.", "Nearly all the compounds of Po from which the hull is built are copies of like elements' compounds, so a missing competing phase is likelier than usual.", "Without spin–orbit coupling, the gap in r²SCAN+rVV10 of a compound of Pb, Bi or Po can be far wider than the real one, as it is in PbTe and Bi₂Te₃.", "With spin–orbit coupling a gap in r²SCAN+rVV10 is usually too narrow, so it needn't be nearer the real one than the gap without."], "caution": "Some of these results are doubtful; see the notes after them.", "values": {"electron_mass_mₑ": 0.22, "electron_masses_by_direction_mₑ": {"in the ab plane": 1.4, "along c": 0.082}, "electron_density_of_states_mass_mₑ": 0.51, "effective_density_of_conduction_states_at_300_K_per_cm3": 9.1e+18, "conduction_bottom_at": "A", "distance_to_the_next_conduction_band_eV": 2.53, "hole_mass_mₑ": 1.5, "hole_masses_by_direction_mₑ": {"in the ab plane": 3.0, "along c": 0.76}, "hole_density_of_states_mass_mₑ": 2.9, "effective_density_of_valence_states_at_300_K_per_cm3": 1.2e+20, "valence_top_at": "Γ", "distance_to_the_next_valence_band_eV": 0.0}, "structure": {"cell": {"a": 5.849, "c": 6.874}, "sites": [["Cs", "1a", 0, 0, 0], ["K", "1d", "1/3", "2/3", 0.5], ["Po", "2i", "2/3", "1/3", 0.2831]], "relaxed_in": "r²SCAN+rVV10", "starting_structure": "a guess, made by putting other elements into another crystal's structure, with its cell estimated from like compounds, by learned potentials and a fit to DFT's volumes"}, "ground_state": {"method": "r²SCAN+rVV10", "program": "dft", "energy_above_hull_meV_per_atom": 63, "magnetic_order": "none"}, "notes_on_the_results": {"notes": ["Spin–orbit coupling, which is left out, takes much of HSE06's gap, so the real masses may be far from these, and even several times lighter.", "Two bands meet at the valence top, to within 5 meV.", "Spin–orbit coupling may invert these bands, which would make these masses false.", "The remaining notes are on the crystal's structure and ground state.", "Spin–orbit coupling takes the ground state's density of states at the Fermi level from 0.00 to 0.25 per eV per atom."]}, "run_times": {"this_property": ["r²SCAN+rVV10 single point with band energies, 2 runs (4 atoms, 135 k-points): 23 s (bands at 32 k-points) and 29 s (bands at 157 k-points) on 4 vCPUs (Intel Xeon).", "r²SCAN+rVV10 single point with band energies, 4 runs (4 atoms, 135 k-points): from 13 s (bands at 248 k-points) to 25 s (bands at 243 k-points) on 16 vCPUs (Intel Xeon), summing to 84 s.", "BoltzTraP2, band interpolation and Boltzmann transport (4 atoms, 3 bands, 640 irreducible k-points): 22 s on 4 vCPUs (Intel Xeon).", "Together these used 27 vCPU-minutes."]}}